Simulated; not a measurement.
{"formula": "Sr5YTe6", "space_group": "C2/m", "property": "relaxed structure and formation energy", "method": {"name": "r²SCAN+rVV10", "program": "dft"}, "notes": ["A learned potential took the relaxation's first steps, and DFT finished it. No distortion of lower symmetry was looked for, except any that an order of spins or orbitals brings, so the crystal may be unstable against one.", "The values with spin–orbit coupling rest on a further run, with no atom moved. All the others leave it out.", "The hull is built from a list of measured and predicted phases of these elements, in the same method. Most of those were relaxed by a learned potential and then loosely by DFT, which in a few left the potential's cell as it was.", "In our tests the cohesive energies of 22 transition metals missed by 0.4 eV per atom on average, and a compound carries its elements' errors in proportion.", "The states at the Fermi level are averaged over about 0.1 eV.", "A label such as Sr1 counts that element's sites, in the structure's order.", "The formation energy is relative to fcc Sr (ferromagnetic in r²SCAN+rVV10, unlike the real metal; the moments lower that metal by about 8 meV per Sr atom), hcp Y (ferromagnetic in r²SCAN+rVV10, unlike the real metal; the moments lower that metal by about 40 meV per Y atom) and trigonal Te.", "Our list of phases has no other structure of this formula, so none was compared."], "values": {"formation_energy_eV_per_atom": -1.934, "energy_above_hull_meV_per_atom": 29, "cohesive_energy_eV_per_atom": 4.36, "band_gap_eV": 0.0, "states_at_fermi_level_per_eV_per_atom": 0.25, "unenhanced_sommerfeld_coefficient_mJ_per_K2_per_mol_of_atoms": 0.58, "density_g_per_cm3": 5.09, "volume_Å3_per_atom": 35.17, "magnetic_order": "none", "formation_energy_with_spin_orbit_eV_per_atom": -1.926, "band_gap_with_spin_orbit_eV": 0.0, "states_at_fermi_level_with_spin_orbit_per_eV_per_atom": 0.25, "dimensions_of_bonding": 3, "is_polar": false, "nearest_neighbours_Å": {"Y–Te": 3.15, "Sr–Te": 3.27}, "neighbours": {"Sr1": "6 Te (4 at 3.27 and 2 at 3.40 Å) [SrTe₆ octahedron, angles 86 to 94°]", "Sr2": "6 Te (2 at 3.28, 2 at 3.30 and 2 at 3.36 Å) [SrTe₆ octahedron, angles 85 to 93°]", "Sr3": "6 Te (2 at 3.28 and 4 at 3.29 Å) [SrTe₆ octahedron, angles 85 to 92°]", "Y": "6 Te (4 at 3.15 and 2 at 3.16 Å) [YTe₆ octahedron]", "Te1": "1 Y at 3.16 Å and 5 Sr (2 at 3.29, 2 at 3.30 and 1 at 3.40 Å)", "Te2": "1 Y at 3.15 Å and 5 Sr at 3.27 to 3.36 Å"}, "lowest_mixture_of_other_formulas": [{"formula": "SrTe", "space_group": "Fm-3m", "share_of_atoms": 0.833, "formation_energy_eV_per_atom": -2.04, "structure_is_from": "the Materials Project"}, {"formula": "YTe", "space_group": "P6_3/mmc", "share_of_atoms": 0.167, "formation_energy_eV_per_atom": -1.578, "structure_is_by_analogy": true}], "energy_above_that_mixture_meV_per_atom": 29}, "structure": {"cell": {"a": 8.03, "b": 13.891, "c": 8.027, "beta": 109.47}, "sites": [["Sr", "2a", 0, 0, 0], ["Sr", "4g", 0, 0.3293, 0], ["Sr", "4h", 0, 0.1656, 0.5], ["Y", "2d", 0, 0.5, 0.5], ["Te", "4i", 0.2621, 0, 0.7438], ["Te", "8j", 0.2404, 0.3399, 0.7411]], "relaxed_in": "r²SCAN+rVV10", "before_relaxation": {"source": "a calculated one from the Alexandria database", "space_group": "C2/m", "cell": {"a": 8.088, "b": 14.006, "c": 8.086, "beta": 109.48}, "sites": [["Sr", "2a", 0, 0, 0], ["Sr", "4g", 0, 0.3296, 0], ["Sr", "4h", 0, 0.1657, 0.5], ["Y", "2d", 0, 0.5, 0.5], ["Te", "4i", 0.2625, 0, 0.743], ["Te", "8j", 0.2399, 0.3401, 0.741]]}}, "notes_on_the_results": {"notes": ["Through their 6 Te, Sr1 and Sr2 each share edges with 10 Sr and 2 Y, and corners with 4 Sr (Sr–Te–Sr 175 to 176°) and 2 Y. Through its 6 Te, Sr3 shares edges with 9 Sr and 3 Y, and corners with 6 Sr (Sr–Te–Sr 175 to 176°). Through its 6 Te, Y shares edges with 12 Sr, and corners with 6 Sr.", "The YTe in the mixture lies 35 meV per atom below a measured form, which is in space group Fm-3m (COD 9008769).", "No lower state came from starting with parallel spins.", "Its Fermi level lies about 0.6 eV above a gap of about 1.8 eV, with 1 electron between them for every 12 atoms."], "on_the_method": {"known_error": "On compounds with a large volume per atom in our tests, it missed measured formation enthalpies by 0.06 eV per atom and volumes by 1.7% on average. Its competing phases and elements may have used any of our builds. Put on one zero, their energies agreed within 0.13 meV per atom in nine of ten, but about one magnetic run in fifty ended in another state."}}, "run_times": {"relaxation_and_ground_state": ["The learned potential PET-MAD, first guess at the structure, which DFT may not use (12 atoms): 36 s on 4 vCPUs (AMD EPYC).", "r²SCAN+rVV10 single point (12 atoms, 3×3×3 k-mesh, spin-polarised): 19 s on 4 vCPUs (AMD EPYC).", "r²SCAN+rVV10 single point, 3 runs (12 atoms, 84 k-points, light settings): from 10 s to 13 s (spin-polarised) on 16 vCPUs (AMD EPYC), summing to 36 s.", "r²SCAN+rVV10 relaxation, 2 runs (12 atoms): 18 s (6×6×6 k-mesh, 2 steps) and 21 s (96 k-points, 5 steps) on 16 vCPUs (AMD EPYC).", "r²SCAN+rVV10 single point with band energies (12 atoms, 96 k-points, bands at 150 k-points): 22 s on 16 vCPUs (AMD EPYC).", "r²SCAN+rVV10 single point with density of states (12 atoms, 60 k-points, 480-point k-mesh for the density of states): 24 s on 16 vCPUs (AMD EPYC).", "r²SCAN+rVV10+SOC single point with density of states (12 atoms, 60 k-points, 480-point k-mesh for the density of states): 35 s on 16 vCPUs (AMD EPYC).", "Together these used 45 vCPU-minutes."]}}